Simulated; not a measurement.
{"formula": "Rb4IrO4", "space_group": "I4/m", "property": "orbital make-up of the electronic states", "method": {"name": "r²SCAN, with Löwdin's projections of the states", "program": "our DFT code", "known_error": "In our tests on 61 crystals, our DFT code and VASP agreed within 0.05 eV on a centre and 1 point on a share nine times in ten, but another choice of orbitals often changes a share by 10 to 60% of itself, and typically moves a centre by 0.1 eV, or by 0.3 for an early metal's d and 0.7 for a metal's p."}, "notes": ["Our DFT code projects the states on free atoms' orbitals, made orthogonal by Löwdin's method, and our own script averages over energy, so counts and shares are approximate.", "A shell's centre is the mean energy of the middle 80% of its filled states, over all its element's atoms, and its marks are the means around their 10% and 90% points. Its count includes its share of the bonds, so a formally empty shell has one too.", "What a shell has below the lowest energy that is counted, as in the 2s bands of N, O and F, is left out, so its count can be short.", "Energies are from the valence-band top, and states are counted down to −12 eV, or −17 for Rb 4p. A shell may have gaps between its marks, so its centre is a mean and needn't be a level. Weight in a distant band can pull a mark far out, and the centre too.", "The shares of the highest filled and the lowest empty state are means over any states that are degenerate with them. Those within 0.3 eV can differ, since a flatter band nearby can outweigh that state.", "The rest of the states lies in shells that aren't named, such as most elements' outer s, or in no orbital, as between the atoms. Most metals' empty p shells aren't projected on, so their neighbours' counts and shares take in part of that weight.", "These states are calculated without spin–orbit coupling, which would split Ir 5d and Rb 4p.", "The remaining notes are on the crystal's structure and ground state.", "With spin–orbit coupling a gap in r²SCAN is usually too narrow, so it needn't be nearer the real one than the gap without.", "The magnetic orders were compared without spin–orbit coupling, which is strong on Ir, and can change which is lowest.", "r²SCAN can choose the wrong magnetic order, or give one to a crystal that really has none."], "caution": "The crystal's structure or ground state is in some doubt; see the notes after the results.", "values": {"filled_shells": {"Rb 4p": {"electrons_per_atom": 5.9, "centre_eV": -11.47, "lower_mark_eV": -12.0, "upper_mark_eV": -11.1}, "Ir 5d": {"electrons_per_atom": 6.7, "centre_eV": -3.81, "lower_mark_eV": -5.9, "upper_mark_eV": -0.5}, "O 2p": {"electrons_per_atom": 5.1, "centre_eV": -2.92, "lower_mark_eV": -5.5, "upper_mark_eV": -1.1}}, "shares_within_0.3_eV_of_the_valence_band_top_percent": {"O 2p": 53, "Ir 5d": 41, "the rest": 6}, "shares_within_0.3_eV_of_the_conduction_band_bottom_percent": {"Ir 5d": 52, "O 2p": 44, "the rest": 5}, "shares_of_the_highest_filled_state_percent": {"O 2p": 54, "Ir 5d": 41, "the rest": 5}, "shares_of_the_lowest_empty_state_percent": {"Ir 5d": 52, "O 2p": 42, "the rest": 6}}, "structure": {"cell": {"a": 8.177, "c": 5.628}, "sites": [["Rb", "8h", 0.2064, 0.4075, 0], ["Ir", "2a", 0, 0, 0], ["O", "8h", 0.0715, 0.7762, 0]], "relaxed_in": "r²SCAN", "starting_structure": "a calculated one from the Alexandria database"}, "ground_state": {"method": "r²SCAN", "program": "our DFT code", "energy_above_hull_meV_per_atom": 7, "magnetic_order": "antiferromagnetic"}, "notes_on_the_results": {"notes": ["The highest energy at which Rb 4p holds most of the states is −11.03 eV, and the next band begins 4.90 eV above that.", "The remaining notes are on the crystal's structure and ground state.", "The crystal lies 7 meV per atom above another structure of this formula, one built by analogy with a form of Cs₄IrO₄, in space group C2/m.", "Without a U, the gap in r²SCAN of a compound with moments on an open d shell can be several times too narrow."]}, "run_times": {"this_property": ["Our DFT code, r²SCAN single point with density of states (18 atoms, 48 k-points, 486-point k-mesh for the density of states, spin-polarised): 2.6 min on 16 vCPUs (Intel Xeon)."]}}